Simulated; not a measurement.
{"formula": "Sc6Sn2Ge", "space_group": "P-62m", "property": "Mössbauer parameters", "of": {"nucleus": "119Sn"}, "method": {"name": "r²SCAN", "program": "dft", "known_error": "In our tests its isomer shifts missed 27 measured ones by 0.12 mm/s on average, and its splittings were typically a quarter off, and too large for tin(II)."}, "notes": ["The parameters are for atoms at rest. Velocities are for the γ ray of 23.87 keV. The splitting has the sign of eQVzz, for the excited level's tabulated quadrupole moment Q of −132 mb (Stone, IAEA, INDC(NDS)-0833, 2021).", "The hyperfine field rests on the calculated magnetic order, leaves out its orbital and dipolar parts, and isn't given as a value. At Sb in Pd₂MnSb it was 15% too large (Phys. Rev. C 13, OSTI 7362589).", "The isomer shift is against CaSnO₃ or SnO₂, from the density at the nucleus by a straight line that is fitted to the measured shifts of 27 sites. How well it ranks similar crystals hasn't been tested.", "Spin–orbit coupling is left out, which can move the gradients at and beside Sn. In our tests it moved some heavy elements' by next to nothing, and Bi's in Bi₂Se₃ by over half.", "The gradients are those of the magnetic state, whose order, uneven filling of the orbitals or slight distortion can give a site a gradient or an asymmetry that the structure's symmetry forbids.", "The remaining notes are on the crystal's structure and ground state.", "r²SCAN can give a metal moments that are too large, or that the real one lacks, and can choose the wrong order."], "structure": {"cell": {"a": 7.658, "c": 4.045}, "sites": [["Sc", "3f", 0.2448, 0, 0], ["Sc", "3g", 0.597, 0, 0.5], ["Sn", "2c", "1/3", "2/3", 0], ["Ge", "1b", 0, 0, 0.5]], "relaxed_in": "r²SCAN", "starting_structure": "a calculated one from the Alexandria database"}, "values": {"sites": {"Sn": {"isomer_shift_mm_per_s": 1.75, "quadrupole_splitting_mm_per_s": -0.57, "Vzz_1e21_V_per_m2": 6.91, "asymmetry": 0, "Vzz_axis": "along c", "contact_hyperfine_field_T": null}}}, "ground_state": {"method": "r²SCAN", "program": "dft", "energy_above_hull_meV_per_atom": 10, "magnetic_order": "ferromagnetic"}, "notes_on_the_results": {"notes": ["At Sn the calculation gives a contact hyperfine field of −15.5 T, counted as positive along the crystal's net spin moment.", "By Löwdin's projections, Sn's valence shell holds 1.43 s and 3.57 p electrons, of which the p orbital along the axis of Vzz holds 1.13 electrons, and the two across it 1.22 each on average. These counts move charge from anions to cations, so they compare only between sites with like neighbours, and to about 0.03 electron. In our tests an imbalance of under 0.2 electron followed the gradient poorly. In a few test crystals an s electron was worth about +3.6 mm/s of shift, and a p electron −0.4."]}, "run_times": {"this_property": ["r²SCAN single point with electric field gradients, 2 runs (9 atoms, spin-polarised): 64 s (1,296 k-points) and 1.7 min (2,420 k-points) on 16 vCPUs (AMD EPYC).", "r²SCAN single point (9 atoms, 588 k-points, spin-polarised): 2.4 min on 4 vCPUs (AMD EPYC).", "Together these used 53 vCPU-minutes."]}}